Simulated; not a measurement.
{"formula": "LaPd2O4", "space_group": "I4_1/a", "property": "relaxed structure and formation energy", "method": {"name": "r²SCAN", "program": "dft", "known_error": "On oxides and halides in our tests, it missed measured formation enthalpies by 0.07 eV per atom and volumes by 1% on average. Its competing phases and elements may have used any of our builds. Put on one zero, their energies agreed within 0.13 meV per atom in nine of ten, but about one magnetic run in fifty ended in another state."}, "notes": ["A learned potential took the relaxation's first steps, and DFT finished it. No distortion of lower symmetry was looked for, except any that an order of spins or orbitals brings, so the crystal may be unstable against one.", "The hull is built from a list of measured and predicted phases of these elements, in the same method. Most of those were relaxed by a learned potential and then loosely by DFT, which in a few left the potential's cell as it was.", "In our tests the cohesive energies of 22 transition metals missed by 0.4 eV per atom on average, and a compound carries its elements' errors in proportion.", "The states at the Fermi level are averaged over about 0.1 eV.", "The formation energy is relative to double hcp La, fcc Pd (ferromagnetic in r²SCAN, unlike the real metal; the moments lower that metal by about 10 meV per Pd atom) and O₂ molecules.", "Our list of phases has no other structure of this formula, so none was compared.", "Without a U, r²SCAN can turn an insulating oxide or halide with moments into a metal.", "r²SCAN can give a metal moments that are too large, or that the real one lacks, and can choose the wrong order."], "caution": "Some of these results are doubtful; see the notes after them.", "values": {"formation_energy_eV_per_atom": -1.766, "energy_above_hull_meV_per_atom": 0, "cohesive_energy_eV_per_atom": 5.12, "band_gap_eV": 0.0, "states_at_fermi_level_per_eV_per_atom": 0.54, "unenhanced_sommerfeld_coefficient_mJ_per_K2_per_mol_of_atoms": 1.28, "density_g_per_cm3": 7.61, "volume_Å3_per_atom": 12.97, "magnetic_order": "ferromagnetic", "kind_of_order_is_decided_in_this_method": false, "net_moment_μB_per_formula_unit": 0.45, "dimensions_of_bonding": 3, "is_polar": false, "nearest_neighbours_Å": {"Pd–O": 2.0, "La–O": 2.47}, "neighbours": {"La": "8 O (4 at 2.47 and 4 at 2.57 Å) [distorted LaO₈ triangular dodecahedron]", "Pd": "4 O (2 at 2.00 and 2 at 2.01 Å) and 2 Pd at 2.97 Å [PdO₄ square, angles 86 to 94°]", "O": "2 Pd at 2.00 and 2.01 Å (112° apart) and 2 La at 2.47 and 2.57 Å"}, "shortest_distances_of_other_pairs_Å": {"La–Pd": 3.56, "La–La": 3.93}, "lowest_mixture_of_other_formulas": [{"formula": "La2Pd2O7", "space_group": "Fd-3m", "share_of_atoms": 0.393, "formation_energy_eV_per_atom": -2.019, "structure_is_from": "Alexandria"}, {"formula": "La2Pd2O5", "space_group": "P4_2/m", "share_of_atoms": 0.321, "formation_energy_eV_per_atom": -2.401, "structure_is_from": "the Materials Project"}, {"formula": "PdO", "space_group": "P4_2/mmc", "share_of_atoms": 0.286, "formation_energy_eV_per_atom": -0.586, "structure_is_from": "the Materials Project"}], "energy_above_that_mixture_meV_per_atom": -33}, "structure": {"origin_choice": 2, "cell": {"a": 5.935, "c": 10.306}, "sites": [["La", "4a", 0, 0.25, 0.125], ["Pd", "8d", 0, 0, 0.5], ["O", "16f", 0.1495, 0.0434, 0.3265]], "relaxed_in": "r²SCAN", "before_relaxation": {"source": "a calculated one from the Materials Project", "space_group": "I4_1/a", "origin_choice": 2, "cell": {"a": 5.934, "c": 10.306}, "sites": [["La", "4a", 0, 0.25, 0.125], ["Pd", "8d", 0, 0, 0.5], ["O", "16f", 0.1496, 0.0439, 0.3265]]}}, "notes_on_the_results": {"notes": ["Through its 8 O, La shares edges with 4 La and 4 Pd, and corners with 8 Pd. Through its 4 O, Pd shares edges with 2 La, and corners with 4 La and 4 Pd (Pd–O–Pd 112°).", "The relaxed crystal is itself among the listed phases, one from the Materials Project, and the Materials Project or the COD lists a sample in its space group.", "The magnetic order is undecided, since the lowest states are too close to rank with confidence."]}, "run_times": {"relaxation_and_ground_state": ["r²SCAN single point, 3 runs (14 atoms): from 9 s (144 k-points, light settings) to 17 s (4×4×4 k-mesh, spin-polarised) on 4 vCPUs (Intel Xeon), summing to 41 s.", "r²SCAN single point, 7 runs: from 12 s (14 atoms, 576 k-points) to 43 s (28 atoms, 72 k-points, spin-polarised, light settings) on 16 vCPUs (AMD EPYC), summing to 2.4 min.", "r²SCAN relaxation, 3 runs (14 atoms, 5 steps): from 14 s (200 k-points, spin-polarised) to 33 s (576 k-points, spin-polarised) on 16 vCPUs (AMD EPYC), summing to 61 s.", "r²SCAN single point (14 atoms, 144 k-points, spin-polarised, light settings): 15 s on 16 vCPUs (AMD EPYC).", "r²SCAN single point with band energies (14 atoms, 576 k-points, bands at 168 k-points, spin-polarised): 34 s on 16 vCPUs (AMD EPYC).", "Together these used 70 vCPU-minutes."]}}